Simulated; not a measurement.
{"formula": "BaPdAsO6", "space_group": "P312", "property": "optical response and colour of a metal", "method": {"name": "r²SCAN", "program": "dft", "known_error": "In our tests on 21 metals, its reflectance near 633 nm missed the measured one by 4 percentage points in the median, but by 19 to 28 in copper, TiN and AuAl₂, and in an earlier test by 38 in VN."}, "notes": ["The spectrum is that of independent particles, without local fields or spin–orbit coupling. The free electrons' damping isn't calculated, but taken as 0.1 eV. The transitions between bands are smeared by 0.1 eV, and their lifetimes, which would smooth peaks and dips, are left out.", "A reflectance is a flat surface's at normal incidence, and the colour is that of its mirror reflection in daylight. They and ε are means over polarisations. The film is free-standing and has that mean ε, and the sunlight is AM1.5G. The sphere is far smaller than the wavelength, and a value for a range is a mean over photon energy. The dip is the lowest clear local minimum from 390 to 750 nm, and its place is only rough.", "These are the figures of the magnetic order that is given, and can change much with that order. The plasma energy and colour can be far off if the moments are false.", "The remaining notes are on the crystal's structure and ground state.", "Without a U, r²SCAN can turn an insulating oxide or halide with moments into a metal.", "r²SCAN can give a metal moments that are too large, or that the real one lacks, and can choose the wrong order."], "caution": "Some of these results are doubtful; see the notes after them.", "structure": {"cell": {"a": 5.057, "c": 5.841}, "sites": [["Ba", "1a", 0, 0, 0], ["Pd", "1d", "1/3", "2/3", 0.5], ["As", "1f", "2/3", "1/3", 0.5], ["O", "6l", 0.3905, 0.0204, 0.6817]], "relaxed_in": "r²SCAN", "starting_structure": "a calculated one from the Alexandria database"}, "values": {"unscreened_plasma_energy_of_free_electrons_eV": null, "polarisation_of_plasmon_and_onset": "none, as they are those of the mean ε", "lowest_plasmon_eV": null, "interband_onset_eV": null, "reflectance_percent": {"450 nm": 21, "550 nm": 17, "633 nm": 13, "650 nm": 12}, "permittivity_at_633_nm": {"ε1": 4.5, "ε2": 0.48}, "dip_in_reflectance": {"wavelength_nm": 720, "reflectance_percent": 9}, "interband_ε2": {"0.5 eV": 7.2, "0.75 eV": 5.2, "1 eV": 3.5, "1.25 eV": 3.2, "1.5 eV": 2.2, "2 eV": 0.47, "3 eV": 3.8, "5 eV": 2.6}, "colour_CIELAB": {"L*": 49, "a*": -6, "b*": -9, "C*": 10}, "sunlight_absorbed_by_an_opaque_piece_percent": 82, "daylight_through_a_10_nm_film_percent": 87, "width_of_hyperbolic_range_eV": 0.0, "absorption_of_a_small_sphere_in_water_um2_per_um3": {"400 to 700 nm": 4.7, "700 to 1350 nm": 6.8}, "mean_interband_ε2_from_800_to_2500_nm": 3.8}, "ground_state": {"method": "r²SCAN", "program": "dft", "energy_above_hull_meV_per_atom": 111, "magnetic_order": "ferromagnetic", "kind_of_order_is_decided_in_this_method": false}, "notes_on_the_results": {"notes": ["In this method it is a semimetal, whose few free carriers depend on how the Fermi level is smeared. Their plasma energy comes out about 0.5 eV (0.5 across c and 0.4 along c), which is too rough to count as a value, and the plasmon gets none either.", "Up to 8 eV, the mean ε₂ of the transitions between bands has local peaks of 7.6 at 3.7 eV, 4.1 at 4.7 eV, 4.7 at 5.2 eV and 2.1 at 6.5 eV. It is already over 1 at 0.3 eV, the lowest energy that is looked at, so no onset is given. But it falls under 1 higher up. Counting only energies below 5 eV, it stays there longest from 1.73 eV, and that stretch ends at 2.41 eV.", "At 633 nm, depending on the polarisation, it reflects 15% across c and 10% along c, a contrast of 5 points.", "Between 0.5 and 5 eV, a small sphere of it in water absorbs with its most prominent peak at 3.99 eV, where its cross-section for each volume is 46 μm² per μm³ and ε is −0.33 + 5.1i for the polarisation that absorbs most. The sphere's plasmon needs ε₁ near −3.5 and a small ε₂.", "From 0.31 eV to 0.59 eV, ε₁ is negative for one polarisation and positive for another, and that is the widest of several such stretches. But to count as hyperbolic it has to be larger in size than ε₂ in both, and no such range is 0.05 eV wide. Within that stretch it comes nearest at 0.52 eV, where ε is −4.0 + 9.1i across c and 4.8 + 0.62i along c.", "The remaining notes are on the crystal's structure and ground state.", "The magnetic order is undecided, since the lowest states are too close to rank with confidence.", "The Pd ions lie on a symmetry axis and, by a rough count from the net moment, may have their d level partly filled. Uniform strains that split it led to no clearly lower state, but no run started from a Jahn–Teller distortion that alternates from ion to ion. So r²SCAN could have missed a gap that needs such a distortion, or an order of the orbitals or charges."]}, "run_times": {"this_property": ["r²SCAN single point with independent-particle optics (9 atoms, 10×10×10 k-mesh, 91 bands, k·p interpolation between the k-points, spin-polarised): 51 s on 16 vCPUs (AMD EPYC)."]}}